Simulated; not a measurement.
{"formula": "SnSbF6", "space_group": "Fm-3m", "property": "relaxed structure and formation energy", "method": {"name": "r²SCAN", "program": "our DFT code", "known_error": "On oxides and halides in our tests, it missed measured formation enthalpies by 0.07 eV per atom and volumes by 1% on average. Its competing phases and elements may have used any of our builds. Put on one zero, their energies agreed within 0.13 meV per atom in nine of ten, but about one magnetic run in fifty ended in another state."}, "notes": ["A learned potential took the relaxation's first steps, and DFT finished it. No distortion of lower symmetry was looked for, except any that an order of spins or orbitals brings, so the crystal may be unstable against one.", "The values with spin–orbit coupling rest on a further run, with no atom moved. All the others leave it out. In our tests on six compounds, our DFT code and VASP differed by 0.01 eV per atom on average in the coupling's effect on the formation energy.", "The hull is built from a list of measured and predicted phases of these elements, in the same method. Most of those were relaxed by a learned potential and then loosely by DFT, which in a few left the potential's cell as it was.", "The states at the Fermi level are averaged over about 0.1 eV.", "Our list of phases has no other structure of this formula, so none was compared."], "caution": "Some of these results are doubtful; see the notes after them.", "values": {"formation_energy_eV_per_atom": -2.338, "energy_above_hull_meV_per_atom": 205, "cohesive_energy_eV_per_atom": 3.72, "band_gap_eV": 0.0, "states_at_fermi_level_per_eV_per_atom": 0.23, "unenhanced_sommerfeld_coefficient_mJ_per_K2_per_mol_of_atoms": 0.54, "density_g_per_cm3": 3.62, "volume_Å3_per_atom": 20.31, "magnetic_order": "none", "formation_energy_with_spin_orbit_eV_per_atom": -2.327, "band_gap_with_spin_orbit_eV": 0.0, "states_at_fermi_level_with_spin_orbit_per_eV_per_atom": 0.23, "dimensions_of_bonding": 3, "is_polar": false, "nearest_neighbours_Å": {"Sn–F": 2.15, "Sb–F": 2.18}, "neighbours": {"Sn": "6 F at 2.15 Å [SnF₆ octahedron]", "Sb": "6 F at 2.18 Å [SbF₆ octahedron]", "F": "1 Sn at 2.15 Å and 1 Sb at 2.18 Å (Sn–F–Sb 180°)"}, "lowest_mixture_of_other_formulas": [{"formula": "SbF3", "space_group": "Ama2", "share_of_atoms": 0.5, "formation_energy_eV_per_atom": -2.482, "structure_is_from": "the Materials Project"}, {"formula": "SnF3", "space_group": "C2/c", "share_of_atoms": 0.5, "formation_energy_eV_per_atom": -2.605, "structure_is_by_analogy": true}], "energy_above_that_mixture_meV_per_atom": 205}, "structure": {"cell": {"a": 8.662}, "sites": [["Sn", "4a", 0, 0, 0], ["Sb", "4b", 0.5, 0.5, 0.5], ["F", "24e", 0.2479, 0, 0]], "relaxed_in": "r²SCAN", "before_relaxation": {"source": "a calculated one from the Open Quantum Materials Database", "space_group": "Fm-3m", "cell": {"a": 8.482}, "sites": [["Sn", "4a", 0, 0, 0], ["Sb", "4b", 0.5, 0.5, 0.5], ["F", "24e", 0.2496, 0, 0]]}}, "notes_on_the_results": {"notes": ["Through its 6 F, Sn shares corners with 6 Sb. Through its 6 F, Sb shares corners with 6 Sn.", "The formation energy is relative to grey Sn, rhombohedral Sb and F₂ molecules.", "This is the lowest state found from four collinear starts.", "In our runs, under 1% of the halogen-rich crystals that began from a measured structure were metals without moments. So the real crystal may distort, split its valences or take moments, and have a gap, though HSE06 seldom opened one in such a metal's own structure."]}, "run_times": {"relaxation_and_ground_state": ["The learned potential PET-MAD, first guess at the structure, which DFT may not use (8 atoms): 11 s on 4 vCPUs (AMD EPYC).", "Our DFT code, r²SCAN single point, 8 runs: from 5 s (8 atoms, 5×5×5 k-mesh, light settings) to 18 s (16 atoms, 64 k-points, spin-polarised, light settings) on 4 vCPUs (AMD EPYC), summing to 62 s.", "Our DFT code, r²SCAN relaxation, 4 runs (8 atoms, 6×6×6 k-mesh, spin-polarised): from 8 s (2 steps) to 13 s (4 steps) on 4 vCPUs (AMD EPYC), summing to 42 s.", "Our DFT code, r²SCAN single point with band energies (8 atoms, 7×7×7 k-mesh, bands at 68 k-points): 7 s on 4 vCPUs (AMD EPYC).", "Our DFT code, r²SCAN single point with density of states (8 atoms, 5×5×5 k-mesh, 10×10×10 k-mesh for the density of states): 7 s on 4 vCPUs (AMD EPYC).", "Our DFT code, r²SCAN+SOC single point with density of states (8 atoms, 5×5×5 k-mesh, 10×10×10 k-mesh for the density of states): 10 s on 16 vCPUs (AMD EPYC).", "Together these used 11 vCPU-minutes."]}}